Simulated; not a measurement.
{"formula": "Y2Cr2C3", "space_group": "C2/m", "property": "surface energy and work function", "of": {"face": "(0 0 1)", "termination": "Y, with C at 0.48 Å beneath it as cut"}, "method": {"name": "r²SCAN on a slab", "program": "dft", "known_error": "In our r²SCAN tests on four faces of Fe and Ni, work functions were 0.25 to 1.0 eV too low, and Fe's mean surface energy matched measurement; other magnets' are untested."}, "notes": ["Those differ slightly, which adds to the error of any difference between the runs, and can by itself fail a check.", "The slab was started in the crystal's magnetic order, and no other was tried at the face.", "The surface stress is rough: in our test on one face of a metal, it went from 0.8 to 1.9 N/m with the mesh and the thickness.", "The moments are sizes, for each element's outermost atoms, however deep those lie. Each is within a sphere whose radius is about 0.4 of its atom's shortest bond, so a change in that bond at the face changes the value by that alone.", "The cut breaks 17.0 Y–Y (3.37 to 3.56 Å) and 11.3 Y–C (2.47 Å) bonds per nm², for the two new faces together.", "The slab is bare and stoichiometric. A learned potential (PET-OMat) chose its cut and starting positions, from which r²SCAN relaxed it. A reconstruction may have been missed, and no other thickness was tried.", "The remaining notes are on the crystal's structure and ground state.", "r²SCAN can give a metal moments that are too large, or that the real one lacks, and can choose the wrong order."], "values": {"surface_energy_J_per_m2": 1.51, "work_function_eV": 2.68, "tensile_surface_stress_averaged_over_directions_N_per_m": 1.1, "outer_atoms_move_out_from_slab_middle_A": {"Y": -0.06}, "moment_within_spheres_of_topmost_atoms_μB": {"Cr": 0.37}, "their_moment_within_spheres_in_the_crystal_μB": {"Cr": 0.78}}, "structure": {"cell": {"a": 10.409, "b": 3.398, "c": 5.547, "beta": 105.75}, "sites": [["Y", "4i", 0.3943, 0, 0.6824], ["Cr", "4i", 0.1562, 0, 0.8906], ["C", "2a", 0, 0, 0], ["C", "4i", 0.2874, 0, 0.2276]], "relaxed_in": "r²SCAN", "starting_structure": "a calculated one from the Materials Project", "slab": {"atoms": 28, "thickness_A": 10.7, "surface_cell": {"a": 3.4, "b": 10.41, "gamma": 90.0}}}, "ground_state": {"method": "r²SCAN", "program": "dft", "energy_above_hull_meV_per_atom": 0, "magnetic_order": "antiferromagnetic"}, "run_times": {"this_property": ["The learned potential PET-OMat, first guess at the structure, which DFT may not use (14 atoms): 12 s on 4 vCPUs (AMD EPYC).", "The learned potential PET-OMat, screening and relaxations of candidate slabs, 3 runs (at most 96 atoms): from 42 s to 3.6 min (both of those: 1 face) on 16 vCPUs (Intel Xeon), summing to 7.0 min.", "r²SCAN relaxation in a fixed cell, 4 runs (spin-polarised, cell with vacuum): from 44 s (28 atoms, 44 k-points, 6 steps) to 3.6 min (28 atoms, 77 k-points, 8 steps) on 16 vCPUs (AMD EPYC), summing to 9.9 min.", "r²SCAN single point, 7 runs (spin-polarised): from 44 s (14 atoms, 1,280 k-points) to 5.5 min (42 atoms, 80 k-points, cell with vacuum) on 16 vCPUs (AMD EPYC), summing to 13 min.", "r²SCAN single point (56 atoms, 81 k-points, spin-polarised, cell with vacuum): 11 min on 16 vCPUs (AMD EPYC).", "Together these used 11 vCPU-hours.", "These runs were for 4 cuts of its faces together."]}}